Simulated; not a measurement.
{"material": "amorphous Ta₅₁Nb₄₀Bi₉ oxide", "family": "optical oxide films and glasses", "design": {"base": "Ta", "second": "Nb", "second_percent": 40, "third": "Bi", "third_percent": 9, "fourth": null, "fourth_percent": 0}, "nominal_atomic_percent": {"Bi": 2.64, "Nb": 11.73, "O": 70.67, "Ta": 14.96}, "method": "One cell of this glass, which learned potentials quenched from the melt and DFT then relaxed. One cell's values scatter about the glass's. Springs kept the hot anions from pairing. So fast a quench leaves more disorder than a real glass has, and the composition may really crystallise or unmix. VASP then calculated the cells in r²SCAN+rVV10 at one k-point, without spin. A cell counts as relaxed if no force is over 0.15 eV/Å. A learned potential proposes how the ions follow a strain or a field, and directions in which it slides are pinned. That can leave one cell's modulus a fifth too high. The moduli are Voigt's averages, an upper bound. Neighbours are counted within 1.32 times the cation's usual distance to its three nearest anions, and their means are over the cations. The mean bond length averages each kind of bond's median. The formation energy is from the elements' crystals and molecules, whose runs had their own cutoff and k-meshes, with no correction. The electrons' responses are plain r²SCAN's. The spectrum is of independent electrons on a finer mesh, with the empty bands raised by HSE06's shift. Tauc's line is fitted where α is 30,000 to 200,000 per cm, and no gap is given where it ends well below the cells' lowest transitions. The index is at 633 nm, from ε∞ in a finite field, with that spectrum's dispersion.", "check_against_measurements": {"summary": "Against measurements on dense films and bulk glasses of oxides and oxynitrides, this method's mean error, and its root-mean-square error in a change, were: density 1% low and 5% (45 cases); Young's modulus 18% low and 21% (29 cases); index 1% high and 3% (34 cases); dielectric constant κ 3% low and 37% (76 cases); Tauc gap 13% low and 23% (31 cases, and 1 with no value). Over amorphous materials of all sorts, they were 1% high and 2% for 50 bond lengths, and 1% high and 13% for 53 coordination numbers. No formation energy or thermal conductivity was compared.", "properties": {"density": {"bar": "met", "least_change_taken_as_resolved": "12%"}, "Young's modulus": {"bar": "missed, with an error in a change of 21% (23% among films), against a bar of 11% and 64% for predicting no change", "least_change_taken_as_resolved": "26%"}, "refractive index": {"bar": "missed, with an error in a change of 4.1% among films, against a bar of 3.5% and 19% for predicting no change", "least_change_taken_as_resolved": "7%"}, "dielectric constant κ": {"bar": "missed, with an error in a change of 37% (45% among films), against a bar of 15% and 90% for predicting no change", "least_change_taken_as_resolved": "57%"}, "Tauc gap": {"bar": "missed, with an error in a change of 23%, against a bar of 9% and 39% for predicting no change", "least_change_taken_as_resolved": "26%"}, "mean bond length": {"bar": "missed, with an error in a change of 2.7% among films, against a bar of 2% and 22% for predicting no change", "least_change_taken_as_resolved": "4%"}, "mean coordination number": {"bar": "missed, with an error in a change of 13% (15% among films), against a bar of 10% and 69% for predicting no change", "least_change_taken_as_resolved": "17%"}}}, "atoms_in_the_cell": {"Bi": 3, "Nb": 12, "O": 72, "Ta": 15}, "density_g_per_cm3": 5.8, "youngs_modulus_gpa": 59.395, "mean_coordination": 5.567, "mean_bond_length_angstrom": 1.991, "formation_energy_ev_per_atom": -2.781, "static_dielectric_constant": 17.839, "refractive_index": 2.046, "tauc_gap_ev": 4.264, "bulk_modulus_gpa": 50.791, "shear_modulus_gpa": 22.755, "electronic_dielectric_constant": 3.99, "hse06_gap_between_levels_at_gamma_ev": 4.102, "failures": [], "structure_from_the_learned_potential": {"cubic_cell_side_angstrom": 11.719, "positions_angstrom": {"Bi": [[11.287, 5.839, 2.425], [1.152, 1.933, 7.837], [5.173, 10.229, 2.809]], "Nb": [[4.755, 1.694, 1.788], [8.413, 8.89, 7.227], [8.384, 0.48, 1.68], [7.058, 5.218, 9.162], [9.122, 2.486, 7.962], [5.525, 7.641, 6.589], [7.902, 3.956, 2.063], [5.936, 8.383, 11.24], [11.012, 5.014, 6.146], [8.476, 10.789, 9.918], [7.211, 7.065, 4.025], [4.636, 5.15, 1.124]], "O": [[9.189, 7.198, 3.575], [1.043, 2.314, 0.008], [1.187, 4.322, 10.007], [4.684, 11.701, 5.101], [0.523, 1.503, 2.565], [3.95, 6.862, 7.45], [3.652, 8.663, 2.92], [7.129, 5.53, 3.03], [9.097, 7.82, 8.59], [7.584, 3.127, 3.728], [8.427, 1.226, 9.287], [7.782, 0.154, 11.459], [2.426, 9.729, 7.808], [6.558, 0.567, 2.171], [2.462, 1.945, 4.627], [10.112, 1.21, 0.842], [3.802, 5.501, 2.774], [11.144, 5.282, 8.153], [8.551, 1.732, 6.248], [10.897, 6.736, 10.323], [8.998, 0.889, 3.446], [7.614, 7.385, 5.858], [8.726, 10.567, 7.964], [7.903, 2.433, 0.846], [0.751, 8.97, 5.835], [9.03, 5.247, 9.97], [4.894, 2.378, 3.574], [8.672, 5.392, 0.914], [11.276, 9.28, 8.338], [5.303, 4.315, 8.691], [5.424, 1.523, 11.68], [7.136, 6.648, 10.496], [10.85, 8.992, 3.222], [3.294, 2.51, 9.65], [8.006, 8.105, 0.575], [5.955, 3.861, 1.429], [7.112, 9.54, 10.125], [11.037, 4.299, 0.252], [3.446, 2.945, 1.074], [10.368, 2.901, 9.59], [0.805, 4.119, 5.503], [4.614, 8.195, 10.162], [5.419, 9.633, 0.806], [1.244, 7.256, 8.037], [1.404, 6.96, 2.388], [0.664, 0.265, 6.542], [9.547, 9.257, 5.71], [6.497, 6.405, 7.889], [11.013, 2.055, 4.77], [10.734, 2.989, 7.14], [2.381, 7.003, 5.171], [4.163, 8.895, 6.078], [0.992, 0.156, 9.146], [7.235, 8.643, 3.019], [10.298, 7.548, 0.974], [3.266, 1.922, 7.101], [11.479, 6.348, 4.576], [0.768, 3.986, 2.638], [9.583, 4.352, 5.222], [6.529, 9.121, 7.281], [5.577, 2.504, 6.481], [3.437, 5.031, 11.38], [6.956, 3.698, 10.493], [9.885, 10.108, 10.618], [5.877, 1.473, 9.141], [10.541, 7.003, 6.61], [8.095, 3.986, 7.953], [9.806, 3.413, 2.5], [3.86, 0.168, 2.075], [8.926, 10.428, 1.83], [5.416, 6.726, 0.787], [5.381, 7.016, 4.735]], "Ta": [[9.137, 2.384, 4.585], [0.818, 10.608, 7.819], [11.32, 2.514, 1.26], [2.486, 3.367, 11.063], [0.89, 2.678, 4.036], [2.928, 7.074, 3.394], [2.598, 8.028, 6.814], [4.781, 2.612, 8.214], [6.989, 1.869, 10.757], [8.995, 6.692, 11.366], [10.989, 8.258, 4.957], [9.171, 8.575, 2.156], [11.129, 7.357, 8.49], [10.983, 4.549, 10.08], [4.304, 1.681, 5.252]]}}, "structure_relaxed_by_dft": {"cubic_cell_side_angstrom": 11.71, "positions_angstrom": {"Bi": [[11.245, 5.834, 2.421], [1.155, 1.933, 7.798], [5.163, 10.229, 2.816]], "Nb": [[4.78, 1.69, 1.787], [8.404, 8.862, 7.238], [8.395, 0.491, 1.682], [7.052, 5.206, 9.167], [9.118, 2.492, 7.961], [5.525, 7.635, 6.597], [7.885, 3.967, 2.049], [5.921, 8.361, 11.233], [11.002, 5.009, 6.15], [8.47, 10.77, 9.925], [7.17, 7.062, 4.01], [4.62, 5.12, 1.13]], "O": [[9.159, 7.181, 3.575], [1.056, 2.313, 0.021], [1.192, 4.314, 9.993], [4.741, 11.674, 5.042], [0.508, 1.475, 2.584], [3.946, 6.86, 7.448], [3.633, 8.664, 2.918], [7.076, 5.558, 2.968], [9.087, 7.785, 8.605], [7.566, 3.179, 3.737], [8.444, 1.22, 9.292], [7.771, 0.153, 11.462], [2.427, 9.731, 7.811], [6.551, 0.59, 2.168], [2.468, 1.928, 4.634], [10.098, 1.209, 0.849], [3.793, 5.479, 2.781], [11.142, 5.286, 8.161], [8.556, 1.75, 6.245], [10.904, 6.723, 10.327], [8.96, 0.894, 3.461], [7.587, 7.413, 5.848], [8.737, 10.537, 7.972], [7.907, 2.431, 0.829], [0.75, 8.997, 5.853], [9.03, 5.243, 9.966], [4.889, 2.405, 3.568], [8.669, 5.384, 0.905], [11.246, 9.274, 8.327], [5.291, 4.309, 8.696], [5.416, 1.518, 11.649], [7.148, 6.653, 10.486], [10.846, 8.967, 3.22], [3.299, 2.503, 9.625], [7.999, 8.099, 0.587], [5.952, 3.82, 1.435], [7.117, 9.517, 10.13], [11.043, 4.304, 0.274], [3.471, 2.962, 1.067], [10.371, 2.903, 9.574], [0.813, 4.119, 5.498], [4.625, 8.162, 10.123], [5.396, 9.615, 0.798], [1.253, 7.256, 8.036], [1.398, 6.937, 2.379], [0.662, 0.273, 6.486], [9.534, 9.24, 5.711], [6.507, 6.382, 7.873], [11.0, 2.069, 4.772], [10.724, 3.017, 7.13], [2.373, 7.007, 5.17], [4.178, 8.902, 6.082], [0.959, 0.154, 9.095], [7.21, 8.65, 3.021], [10.292, 7.529, 0.981], [3.281, 1.873, 7.088], [11.47, 6.349, 4.58], [0.748, 3.957, 2.62], [9.565, 4.374, 5.216], [6.52, 9.102, 7.329], [5.581, 2.51, 6.459], [3.415, 5.046, 11.373], [6.942, 3.719, 10.504], [9.867, 10.068, 10.64], [5.913, 1.48, 9.115], [10.524, 6.996, 6.611], [8.096, 3.998, 7.942], [9.789, 3.402, 2.512], [3.855, 0.177, 2.074], [8.918, 10.424, 1.843], [5.413, 6.687, 0.764], [5.351, 7.016, 4.722]], "Ta": [[9.127, 2.411, 4.574], [0.797, 10.588, 7.762], [11.329, 2.513, 1.277], [2.503, 3.365, 11.05], [0.899, 2.673, 4.045], [2.921, 7.067, 3.389], [2.599, 8.037, 6.81], [4.784, 2.602, 8.202], [6.993, 1.869, 10.749], [9.002, 6.703, 11.347], [10.981, 8.259, 4.963], [9.15, 8.567, 2.163], [11.124, 7.353, 8.485], [10.987, 4.553, 10.083], [4.322, 1.662, 5.237]]}}, "run_times": ["melt and quench on the learned potential PET-MAD-S 1.6 (with VASP's single points, to correct its pressure), 6 runs (102 to 103 atoms): 4,488 to 7,543 s each on 4 vCPUs (AMD EPYC, Intel Xeon).", "r²SCAN+rVV10 relaxation in VASP, 6 runs (102 to 103 atoms): 496 to 1,400 s each on 16 vCPUs (AMD EPYC, Intel Xeon).", "r²SCAN response to a field in VASP, 4 runs (102 to 103 atoms): 3,096 to 4,299 s each on 16 vCPUs (AMD EPYC).", "r²SCAN response to a field in VASP (again, by damped steps, as the Born charges had missed their sum rule) (102 atoms): 2,459 s on 16 vCPUs (Intel Xeon).", "r²SCAN+rVV10 force constants in VASP, 4 runs (102 to 103 atoms): 548 to 1,345 s each on 16 vCPUs (AMD EPYC, Intel Xeon).", "r²SCAN+rVV10 elastic constants in VASP, 6 runs (102 to 103 atoms): 1,504 to 2,594 s each on 16 vCPUs (AMD EPYC, Intel Xeon).", "HSE06 levels in VASP, 4 runs (102 to 103 atoms): 269 to 387 s each on 16 vCPUs (AMD EPYC, Intel Xeon).", "r²SCAN optical spectrum in VASP, 4 runs (102 to 103 atoms): 735 to 1,758 s each on 16 vCPUs (AMD EPYC, Intel Xeon)."]}